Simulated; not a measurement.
{"formula": "Sr2HgO2I2", "space_group": "C2/m", "property": "band gap", "method": {"name": "HSE06, without phonons or spin–orbit coupling, but for the values that name the coupling", "program": "dft", "known_error": "In our tests on 150 semiconductors to which it gave 1 to 4 eV, HSE06 missed the measured gap by 0.3 eV on average, and was up to about 1 eV too narrow in ionic ones."}, "notes": ["HSE06's band edges were sought on its k-mesh, at points where the ground state's bands lie at or near their edges, and where its own levels pointed to a narrower gap. So a place that symmetry doesn't fix is usually taken from those bands, and is only rough.", "The change that spin–orbit coupling makes to the gap is from HSE06 made self-consistent with it.", "In our tests on 16 gaps under 4 eV, HSE06 with the coupling was 0.2 eV narrower than measured on average, and it can be 1 eV narrower in an ionic crystal.", "Coordinates of k are in the reciprocal axes of the conventional cell."], "values": {"band_gap_eV": 3.85, "gap_type": "indirect", "valence_top_at": "near k = (0.99, 0.11, −0.5)", "conduction_bottom_at": "Γ", "least_direct_gap_eV": 4.32, "least_direct_gap_at": "Γ", "band_gap_with_spin_orbit_eV": 3.71, "least_direct_gap_with_spin_orbit_eV": 4.05}, "structure": {"cell": {"a": 12.119, "b": 4.182, "c": 8.543, "beta": 123.5}, "sites": [["Sr", "4i", 0.1981, 0, 0.7845], ["Hg", "2a", 0, 0, 0], ["O", "4i", 0.1875, 0, 0.0653], ["I", "4i", 0.421, 0, 0.6359]], "relaxed_in": "r²SCAN+rVV10", "starting_structure": "a calculated one from the Alexandria database"}, "ground_state": {"method": "r²SCAN+rVV10", "program": "dft", "energy_above_hull_meV_per_atom": 0, "band_gap_eV": 3.23, "band_gap_with_spin_orbit_eV": 3.12, "magnetic_order": "none"}, "run_times": {"this_property": ["HSE06 single point with band energies, 2 runs (7 atoms): 5 s (24 k-points, bands at 1 k-point) and 10 s (36 k-points, bands at 5 k-points) on 16 vCPUs (AMD EPYC).", "HSE06+SOC single point with band energies (7 atoms, 24 k-points, bands at 1 k-point): 56 s on 16 vCPUs (Intel Xeon 6975P-C).", "Together these used 19 vCPU-minutes."]}}